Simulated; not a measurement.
{"formula": "Cu2ZnIn2S5", "space_group": "Cm", "property": "point defect", "of": {"defect": "Cu on Zn's site"}, "method": {"name": "HSE06 supercell at one k-point, with the atoms held where r²SCAN left them after a search in PBEsol, and corrected for its size", "program": "VASP 6.6.1, with our DFT code for the band gap and the permittivities, our DFT code for the step to the valence-band top, and pydefect 0.10.1 for the correction", "known_error": "This sort of defect wasn't checked systematically, but donors' levels deeper than 0.1 eV were 0.3 eV from measured ones on average, and anion vacancies' 0.5 eV. Any check of this hybrid's levels against measurement, here or in the notes, used r²SCAN's step from the supercell's highest filled level to the valence-band top. None was repeated with the hybrid's own step, which is used here. That step is calculated in our DFT code, and is taken to be the same in VASP."}, "notes": ["Charges from +1 to −3 were calculated, in a supercell of 50 atoms whose images lie 9.5 Å apart. There, at one mean-value k-point, away from Γ, VASP relaxed 17 defect structures with PBEsol, and then, with r²SCAN, the best at each charge that the defect held. A relaxation stops, often at its first step in the second functional, once it is predicted to gain under 4 meV more in the first or 8 meV in the second, and that gain is counted. One that runs out of steps may have up to 50 meV left. The size correction (after Kumagai and Oba) uses a static permittivity of 10.5 to 10.9 by axis, from our DFT code's perturbation theory with r²SCAN. That functional gives this crystal a direct gap of only 0.32 eV, so the permittivity is a rough one, from a coarse k-mesh that avoids the points of high symmetry.", "Where Cu has a partly filled d or f shell, its levels are less sure, since its structures and spins come from semilocal functionals, and a hybrid too can misplace such a shell.", "Only the nearest neighbours are listed, so longer bonds may be left out.", "The remaining notes are on the crystal's structure and ground state.", "r²SCAN puts Cu's and Ag's filled d levels too high, so such a compound's gap is typically 0.6 to 1.1 eV too narrow, and can close."], "values": {"host_band_gap_eV": 1.16, "stable_charges": [0, -1], "transition_levels": [{"charges": "0/-1", "above_valence_band_eV": 0.17, "below_conduction_band_eV": 0.98}]}, "structure": {"cell": {"a": 20.263, "b": 3.91, "c": 5.477, "beta": 105.68}, "sites": [["Cu", "2a", 0, 0, 0], ["Cu", "2a", 0.1998, 0, 0.2017], ["Zn", "2a", 0.4062, 0, 0.4154], ["In", "2a", 0.5965, 0, 0.6031], ["In", "2a", 0.8025, 0, 0.8183], ["S", "2a", 0.1005, 0, 0.3269], ["S", "2a", 0.3004, 0, 0.5311], ["S", "2a", 0.4963, 0, 0.7749], ["S", "2a", 0.7001, 0, 0.98], ["S", "2a", 0.9073, 0, 0.1755]], "relaxed_in": "r²SCAN", "starting_structure": "a calculated one from the Materials Project"}, "ground_state": {"method": "r²SCAN", "program": "our DFT code", "energy_above_hull_meV_per_atom": 12, "magnetic_order": "none"}, "notes_on_the_results": {"notes": ["VASP then ran HSE06 on two of the defect's structures and on the perfect cell, with the atoms held. Those are the states that were stable in r²SCAN or might become so, with any other spin that lay lowest in PBEsol but that neither of the two could hold, and the hybrid hasn't tested any other charge. The valence-band top is the perfect cell's highest level, moved by HSE06's own step from its k-point to the true top, and the gap of 1.2 eV is HSE06's by our DFT code. The step from the perfect cell's highest filled level to the valence-band top is 0.40 eV, by two HSE06 runs in our DFT code on r²SCAN's structures: the perfect supercell at its one k-point, and the crystal's own cell on a k-mesh. Having only one k-point shifts that level, usually downwards through the exact exchange, and counting the step from it cancels that error.", "As the Fermi level rises through the gap, the defect's charge goes from 0 to −1. (0/−1) lies 0.17 eV above the valence-band top and 0.98 eV below the conduction-band bottom. No positive state was found to be stable in the gap.", "Counting from the valence-band top, the study from r²SCAN's energies, in the same gap, has (0/−1) at 0.58 eV.", "At a charge of −1, it has 4 S at 2.26 to 2.32 Å, where Zn had 4 S at 2.29 to 2.39 Å. At a charge of 0, with one unpaired electron and 71% of the atoms' spin on four Cu and one S, it has 4 S at 2.28 to 2.34 Å, where Zn had 4 S at 2.29 to 2.39 Å."]}, "run_times": {"this_property": ["Our DFT code, r²SCAN single point (10 atoms, 48 k-points): 11 s on 4 vCPUs (Intel Xeon 6975P-C).", "Our DFT code, HSE06 single point (10 atoms, 100 k-points): 2.9 min on 16 vCPUs (AMD EPYC).", "Our DFT code, r²SCAN single point with band energies (10 atoms, 100 k-points, bands at 4 k-points): 15 s on 4 vCPUs (AMD EPYC).", "Our DFT code, r²SCAN DFPT permittivity and Born charges with their ground state (10 atoms, 48 k-points): 2.2 min on 16 vCPUs (AMD EPYC).", "Our DFT code, r²SCAN DFPT Γ-point phonons with their ground state (10 atoms, 48 k-points): 14 min on 16 vCPUs (AMD EPYC).", "pydefect, finite-size charge corrections, 24 runs: 2 to 3 s each on 4 vCPUs, summing to 54 s.", "Our DFT code, HSE06 single point of the perfect supercell for the step to the valence-band top (50 atoms, 1 k-point): 27 s on 16 vCPUs (Intel Xeon).", "Our DFT code, HSE06 single point with band edges for the step to the valence-band top (10 atoms, 105 k-points): 44 s on 16 vCPUs (Intel Xeon).", "Its runs, timed or not, include those on the perfect crystal, and the semilocal search for the defect's structures."]}}